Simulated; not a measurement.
{"formula": "MgCdS2", "space_group": "Pmn2_1", "property": "band gap", "method": {"name": "HSE06, without phonons or spin–orbit coupling, but for the values that name the coupling", "program": "dft", "known_error": "In our tests on 150 semiconductors to which it gave 1 to 4 eV, HSE06 missed the measured gap by 0.3 eV on average, and was up to about 1 eV too narrow in ionic ones."}, "notes": ["Coordinates of k are in the reciprocal axes of the conventional cell."], "caution": "The crystal's structure or ground state is in some doubt; see the notes after the results.", "values": {"band_gap_eV": 2.76, "gap_type": "indirect", "valence_top_at": "zone-boundary point k = (0, 0.5, 0)", "conduction_bottom_at": "Γ", "least_direct_gap_eV": 2.85, "least_direct_gap_at": "Γ", "band_gap_with_spin_orbit_eV": 2.76}, "structure": {"cell": {"a": 3.721, "b": 7.253, "c": 6.53}, "sites": [["Mg", "2a", 0, 0.154, 0], ["Cd", "2a", 0, 0.618, 0.0509], ["S", "2a", 0, 0.6169, 0.6643], ["S", "2a", 0, 0.9059, 0.253]], "relaxed_in": "r²SCAN", "starting_structure": "a calculated one from the Alexandria database"}, "ground_state": {"method": "r²SCAN", "program": "dft", "energy_above_hull_meV_per_atom": 89, "band_gap_eV": 2.27, "magnetic_order": "none"}, "notes_on_the_results": {"notes": ["Spin–orbit coupling doesn't change the gap in r²SCAN on this structure, and so is taken not to change HSE06's.", "The remaining notes are on the crystal's structure and ground state.", "Another structure of this formula, one built by analogy in space group P-4m2, lies 71 meV per atom below the crystal."]}, "run_times": {"this_property": ["HSE06 single point with band energies (8 atoms, 54 k-points, bands at 4 k-points): 14 s on 16 vCPUs (AMD EPYC).", "r²SCAN+SOC single point with band energies (8 atoms, 54 k-points, with a search for the band edges over many further k-points): 20 s on 16 vCPUs (Intel Xeon).", "Together these used 9.1 vCPU-minutes.", "Of these, the runs added for a study of the band edges with spin–orbit coupling (methods run: r²SCAN+SOC) used 5.3 vCPU-minutes.", "A calculation may also rest on runs that weren't added for it."]}}